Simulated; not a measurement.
{"material": "amorphous Zr₆₅Ba₁₉Ti₁₆ oxide", "family": "amorphous high-κ oxides", "design": {"base": "Zr", "second": "Ti", "second_percent": 16, "third": "Ba", "third_percent": 19, "fourth": null, "fourth_percent": 0, "nitrogen": 0}, "nominal_atomic_percent": {"Ba": 6.76, "O": 64.41, "Ti": 5.69, "Zr": 23.13}, "method": "One cell of this glass, which learned potentials quenched from the melt and DFT then relaxed. One cell's values scatter about the glass's. Springs kept the hot anions from pairing. So fast a quench leaves more disorder than a real glass has, and the composition may really crystallise or unmix. VASP then calculated the cells in r²SCAN+rVV10 at one k-point, without spin. A cell counts as relaxed if no force is over 0.15 eV/Å. A learned potential proposes how the ions follow a strain or a field, and directions in which it slides are pinned. That can leave one cell's modulus a fifth too high. The moduli are Voigt's averages, an upper bound. Neighbours are counted within 1.32 times the cation's usual distance to its three nearest anions, and their means are over the cations. The mean bond length averages each kind of bond's median. The formation energy is from the elements' crystals and molecules, whose runs had their own cutoff and k-meshes, with no correction. The electrons' responses are plain r²SCAN's. The spectrum is of independent electrons on a finer mesh, with the empty bands raised by HSE06's shift. Tauc's line is fitted where α is 30,000 to 200,000 per cm, and no gap is given where it ends well below the cells' lowest transitions. The index is at 633 nm, from ε∞ in a finite field, with that spectrum's dispersion.", "check_against_measurements": {"summary": "Against measurements on dense films and bulk glasses of oxides and oxynitrides, this method's mean error, and its root-mean-square error in a change, were: density 1% low and 5% (45 cases); Young's modulus 18% low and 21% (29 cases); index 1% high and 3% (34 cases); dielectric constant κ 3% low and 37% (76 cases); Tauc gap 13% low and 23% (31 cases, and 1 with no value). Over amorphous materials of all sorts, they were 1% high and 2% for 50 bond lengths, and 1% high and 13% for 53 coordination numbers. No formation energy or thermal conductivity was compared.", "properties": {"density": {"bar": "met", "least_change_taken_as_resolved": "12%"}, "Young's modulus": {"bar": "missed, with an error in a change of 21% (23% among films), against a bar of 11% and 64% for predicting no change", "least_change_taken_as_resolved": "26%"}, "refractive index": {"bar": "missed, with an error in a change of 4.1% among films, against a bar of 3.5% and 19% for predicting no change", "least_change_taken_as_resolved": "7%"}, "dielectric constant κ": {"bar": "missed, with an error in a change of 37% (45% among films), against a bar of 15% and 90% for predicting no change", "least_change_taken_as_resolved": "57%"}, "Tauc gap": {"bar": "missed, with an error in a change of 23%, against a bar of 9% and 39% for predicting no change", "least_change_taken_as_resolved": "26%"}, "mean bond length": {"bar": "missed, with an error in a change of 2.7% among films, against a bar of 2% and 22% for predicting no change", "least_change_taken_as_resolved": "4%"}, "mean coordination number": {"bar": "missed, with an error in a change of 13% (15% among films), against a bar of 10% and 69% for predicting no change", "least_change_taken_as_resolved": "17%"}}}, "known_limit": "In the comparison with measurements, five of nine films with much La or Zr had a calculated κ of 1.6 to 1.8 times the measured one, though two of LaLuO₃ had a third too little. So a rise in κ that comes from adding either may not be real.", "atoms_in_the_cell": {"Ba": 6, "O": 64, "Ti": 6, "Zr": 23}, "density_g_per_cm3": 5.246, "youngs_modulus_gpa": 115.991, "mean_coordination": 6.6, "mean_bond_length_angstrom": 2.239, "formation_energy_ev_per_atom": -3.56, "bulk_modulus_gpa": 98.615, "shear_modulus_gpa": 44.476, "failures": [], "structure_from_the_learned_potential": {"cubic_cell_side_angstrom": 11.045, "positions_angstrom": {"Ba": [[5.518, 8.213, 7.374], [4.495, 0.9, 6.986], [5.942, 2.032, 0.017], [10.608, 5.501, 0.669], [6.475, 9.717, 3.172], [3.628, 9.864, 10.328]], "O": [[3.146, 8.867, 8.02], [1.382, 1.355, 6.078], [5.814, 8.342, 0.626], [7.086, 2.912, 2.167], [6.037, 3.315, 6.577], [10.377, 7.277, 2.758], [4.339, 6.02, 8.882], [10.104, 10.759, 9.246], [7.857, 6.951, 6.682], [4.304, 3.203, 2.129], [6.023, 10.432, 8.848], [0.381, 4.238, 5.935], [5.993, 4.314, 4.061], [10.503, 10.872, 4.537], [6.639, 7.162, 9.63], [0.136, 7.555, 5.404], [1.099, 9.037, 3.12], [4.353, 8.237, 3.212], [8.523, 3.685, 5.948], [1.469, 1.869, 3.548], [3.238, 1.191, 0.278], [4.26, 2.967, 9.174], [10.944, 4.341, 3.158], [10.349, 0.461, 1.664], [8.46, 8.685, 1.801], [3.263, 7.42, 10.699], [3.119, 3.611, 6.836], [6.637, 6.706, 3.838], [6.136, 4.766, 0.116], [10.976, 9.164, 0.308], [3.046, 4.776, 4.049], [3.95, 2.075, 4.546], [8.179, 1.839, 9.52], [8.052, 10.618, 10.818], [0.334, 1.796, 9.797], [8.482, 8.772, 8.724], [3.103, 4.897, 10.906], [2.772, 7.509, 4.978], [8.908, 5.638, 4.503], [0.815, 6.99, 9.825], [4.816, 9.839, 5.315], [5.115, 5.937, 6.036], [1.35, 4.323, 9.241], [9.744, 2.357, 4.12], [2.054, 9.919, 5.632], [8.734, 10.205, 6.58], [9.947, 1.738, 7.206], [2.372, 0.974, 8.664], [9.804, 2.892, 0.745], [2.787, 10.815, 3.361], [8.236, 5.908, 1.787], [1.943, 6.289, 7.607], [4.688, 5.864, 2.011], [9.169, 7.183, 10.429], [8.664, 8.514, 4.425], [7.399, 1.222, 7.119], [5.183, 0.804, 2.376], [0.264, 9.37, 7.62], [7.218, 0.945, 4.441], [9.455, 4.566, 8.624], [1.655, 3.039, 1.259], [10.19, 6.95, 7.827], [1.786, 6.316, 2.357], [6.946, 4.876, 8.095]], "Ti": [[0.976, 7.344, 3.65], [10.021, 4.125, 4.714], [3.427, 9.343, 4.34], [2.47, 6.187, 9.58], [8.499, 7.032, 3.264], [1.228, 0.204, 4.645]], "Zr": [[1.797, 8.191, 6.814], [7.022, 5.205, 5.628], [2.903, 4.686, 1.842], [4.729, 4.36, 7.747], [6.594, 4.835, 2.071], [2.358, 2.572, 10.022], [0.468, 0.667, 8.005], [9.695, 1.121, 10.789], [8.016, 3.06, 7.811], [9.451, 8.323, 6.256], [10.382, 9.424, 2.113], [0.256, 5.133, 7.797], [10.53, 8.545, 9.454], [3.223, 1.472, 2.286], [10.85, 2.429, 2.359], [5.885, 2.242, 3.695], [7.632, 8.611, 10.912], [2.349, 3.208, 5.133], [4.434, 6.388, 4.079], [8.288, 6.356, 8.669], [5.088, 6.498, 10.866], [8.911, 0.944, 5.53], [7.929, 10.851, 8.533]]}}, "structure_relaxed_by_dft": {"cubic_cell_side_angstrom": 11.025, "positions_angstrom": {"Ba": [[5.517, 8.193, 7.358], [4.462, 0.859, 6.98], [5.943, 1.98, 0.021], [10.592, 5.496, 0.664], [6.458, 9.702, 3.179], [3.637, 9.834, 10.34]], "O": [[3.169, 8.885, 7.997], [1.36, 1.342, 6.06], [5.784, 8.329, 0.622], [7.077, 2.882, 2.186], [6.004, 3.304, 6.508], [10.358, 7.249, 2.757], [4.331, 6.007, 8.856], [10.073, 10.738, 9.238], [7.847, 6.949, 6.655], [4.317, 3.201, 2.147], [6.019, 10.404, 8.852], [0.377, 4.24, 5.921], [5.975, 4.356, 4.04], [10.473, 10.851, 4.485], [6.626, 7.137, 9.612], [0.156, 7.537, 5.4], [1.096, 9.011, 3.116], [4.334, 8.215, 3.184], [8.51, 3.653, 5.924], [1.472, 1.878, 3.545], [3.251, 1.194, 0.276], [4.277, 2.94, 9.15], [10.933, 4.349, 3.15], [10.355, 0.468, 1.665], [8.427, 8.644, 1.796], [3.259, 7.401, 10.683], [3.073, 3.611, 6.851], [6.626, 6.767, 3.847], [6.131, 4.72, 0.091], [10.921, 9.152, 0.337], [3.029, 4.762, 4.044], [3.925, 2.071, 4.56], [8.165, 1.836, 9.504], [8.032, 10.613, 10.822], [0.344, 1.789, 9.776], [8.458, 8.753, 8.706], [3.139, 4.893, 10.887], [2.789, 7.494, 4.982], [8.867, 5.62, 4.487], [0.825, 7.004, 9.794], [4.799, 9.807, 5.304], [5.102, 5.933, 6.031], [1.35, 4.335, 9.251], [9.732, 2.364, 4.107], [2.036, 9.895, 5.603], [8.732, 10.196, 6.566], [9.912, 1.736, 7.212], [2.376, 0.955, 8.645], [9.781, 2.895, 0.742], [2.773, 10.796, 3.344], [8.212, 5.892, 1.779], [1.946, 6.279, 7.596], [4.693, 5.852, 1.997], [9.149, 7.166, 10.41], [8.706, 8.526, 4.388], [7.373, 1.224, 7.101], [5.17, 0.799, 2.404], [0.289, 9.371, 7.619], [7.201, 0.946, 4.437], [9.445, 4.562, 8.611], [1.658, 3.044, 1.255], [10.176, 6.944, 7.809], [1.797, 6.31, 2.337], [6.934, 4.871, 8.027]], "Ti": [[0.96, 7.31, 3.638], [9.993, 4.133, 4.697], [3.419, 9.31, 4.312], [2.472, 6.168, 9.557], [8.439, 7.024, 3.247], [1.222, 0.197, 4.616]], "Zr": [[1.817, 8.184, 6.804], [7.013, 5.187, 5.639], [2.899, 4.682, 1.838], [4.717, 4.339, 7.721], [6.585, 4.787, 2.034], [2.358, 2.553, 9.999], [0.47, 0.649, 7.988], [9.678, 1.115, 10.779], [8.02, 3.046, 7.803], [9.442, 8.314, 6.236], [10.337, 9.417, 2.165], [0.26, 5.126, 7.784], [10.503, 8.538, 9.463], [3.224, 1.478, 2.287], [10.837, 2.434, 2.349], [5.853, 2.258, 3.73], [7.599, 8.6, 10.891], [2.313, 3.212, 5.14], [4.438, 6.367, 4.074], [8.274, 6.35, 8.647], [5.071, 6.463, 10.847], [8.888, 0.958, 5.511], [7.92, 10.836, 8.513]]}}, "run_times": ["melt and quench on the learned potential PET-MAD-S 1.6 (with VASP's single points, to correct its pressure), 6 runs (98 to 101 atoms): 4,266 to 8,882 s each on 4 vCPUs (AMD EPYC, Intel Xeon).", "r²SCAN+rVV10 relaxation in VASP, 6 runs (98 to 101 atoms): 457 to 6,138 s each on 16 vCPUs (AMD EPYC, Intel Xeon).", "r²SCAN response to a field in VASP, 4 runs (98 to 101 atoms): 1,300 to 2,764 s each on 16 vCPUs (AMD EPYC, Intel Xeon).", "r²SCAN+rVV10 force constants in VASP, 4 runs (98 to 101 atoms): 500 to 1,141 s each on 16 vCPUs (AMD EPYC, Intel Xeon).", "r²SCAN+rVV10 elastic constants in VASP, 6 runs (98 to 101 atoms): 917 to 1,548 s each on 16 vCPUs (AMD EPYC, Intel Xeon).", "HSE06 levels in VASP, 4 runs (98 to 101 atoms): 296 to 317 s each on 16 vCPUs (AMD EPYC, Intel Xeon).", "r²SCAN optical spectrum in VASP, 4 runs (98 to 101 atoms): 780 to 1,353 s each on 16 vCPUs (AMD EPYC)."]}